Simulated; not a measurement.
{"formula": "K2Be2F7", "space_group": "C2/m", "property": "relaxed structure and formation energy", "method": {"name": "r²SCAN", "program": "dft", "known_error": "On oxides and halides in our tests, it missed measured formation enthalpies by 0.07 eV per atom and volumes by 1% on average. Its competing phases and elements may have used any of our builds. Put on one zero, their energies agreed within 0.13 meV per atom in nine of ten, but about one magnetic run in fifty ended in another state."}, "notes": ["A learned potential took the relaxation's first steps, and DFT finished it. No distortion of lower symmetry was looked for, except any that an order of spins or orbitals brings, so the crystal may be unstable against one.", "The hull is built from a list of measured and predicted phases of these elements, in the same method. Most of those were relaxed by a learned potential and then loosely by DFT, which in a few left the potential's cell as it was.", "A label such as F1 counts that element's sites, in the structure's order.", "The formation energy is relative to bcc K, hcp Be and F₂ molecules.", "Our list of phases has no other structure of this formula, so none was compared.", "r²SCAN can give a metal moments that are too large, or that the real one lacks, and can choose the wrong order."], "caution": "Some of these results are doubtful; see the notes after them.", "structure": {"cell": {"a": 7.323, "b": 8.182, "c": 5.015, "beta": 94.93}, "sites": [["K", "4g", 0, 0.2507, 0], ["Be", "4i", 0.218, 0, 0.5294], ["F", "2c", 0, 0, 0.5], ["F", "4i", 0.2771, 0, 0.8235], ["F", "8j", 0.2143, 0.3565, 0.6362]], "relaxed_in": "r²SCAN", "before_relaxation": {"source": "a calculated one from the Alexandria database", "space_group": "C2/m", "cell": {"a": 7.526, "b": 8.449, "c": 5.104, "beta": 95.21}, "sites": [["K", "4g", 0, 0.2612, 0], ["Be", "4i", 0.2138, 0, 0.5235], ["F", "2c", 0, 0, 0.5], ["F", "4i", 0.2804, 0, 0.812], ["F", "8j", 0.2234, 0.3582, 0.6425]]}}, "values": {"formation_energy_eV_per_atom": -3.011, "energy_above_hull_meV_per_atom": 69, "cohesive_energy_eV_per_atom": 4.42, "band_gap_eV": 0.0, "states_at_fermi_level_per_eV_per_atom": 0.13, "unenhanced_sommerfeld_coefficient_mJ_per_K2_per_mol_of_atoms": 0.3, "density_g_per_cm3": 2.54, "volume_Å3_per_atom": 13.61, "magnetic_order": "ferromagnetic", "kind_of_order_is_decided_in_this_method": false, "net_moment_μB_per_formula_unit": 1.0, "dimensions_of_bonding": 3, "is_polar": false, "nearest_neighbours_Å": {"Be–F": 1.5, "K–F": 2.65}, "neighbours": {"K": "10 F at 2.65 to 3.24 Å [2 more F at 3.54 Å]", "Be": "4 F (1 at 1.50, 2 at 1.54 and 1 at 1.59 Å) [BeF₄ tetrahedron, angles 99 to 117°]", "F1": "2 Be at 1.59 Å (180° apart) and 4 K at 3.24 Å", "F2": "1 Be at 1.50 Å and 4 K (2 at 2.71 and 2 at 3.07 Å)", "F3": "1 Be at 1.54 Å and 2 K at 2.65 and 2.80 Å"}, "shortest_distances_of_other_pairs_Å": {"Be–Be": 3.18, "K–Be": 3.6, "K–K": 3.66}, "lowest_mixture_of_other_formulas": [{"formula": "KBeF3", "space_group": "P2_12_12_1", "share_of_atoms": 0.909, "formation_energy_eV_per_atom": -3.383, "structure_is_from": "the Materials Project"}, {"formula": "F2", "space_group": "C2/c", "share_of_atoms": 0.091, "formation_energy_eV_per_atom": -0.048, "structure_is_from": "the Materials Project"}], "energy_above_that_mixture_meV_per_atom": 69}, "notes_on_the_results": {"notes": ["The states at the Fermi level are averaged over about 0.1 eV. Its bands overlap so little that this average may be what gives it most of them, so they and the Sommerfeld coefficient are only rough.", "Through its 4 F, Be shares a corner with 1 Be (Be–F–Be 180°). That count leaves out K.", "The magnetic order is undecided, since the lowest states are too close to rank with confidence.", "Any gap is under 0.05 eV, as the valence and conduction bands touch or nearly do. The crystal's carriers and moments are those of holes in its anions' p bands. A functional without exact exchange spreads such holes too far, and so can a hybrid on the same symmetric structure. A real crystal would probably trap them, on single anions or in bonds between two, and not be a magnetic metal."]}, "run_times": {"relaxation_and_ground_state": ["The learned potential PET-MAD, first guess at the structure, which DFT may not use (11 atoms): 12 s on 4 vCPUs (AMD EPYC).", "r²SCAN single point, 9 runs (11 atoms): from 8 s (80 k-points, light settings) to 29 s (80 k-points, spin-polarised, light settings) on 4 vCPUs (Intel Xeon), summing to 2.6 min.", "r²SCAN single point, 16 runs (spin-polarised): from 5 s (22 atoms, 48 k-points, light settings) to 31 s (22 atoms, 300 k-points) on 16 vCPUs (Intel Xeon), summing to 3.0 min.", "r²SCAN relaxation (11 atoms, 250 k-points, spin-polarised, 7 steps): 20 s on 16 vCPUs (Intel Xeon).", "r²SCAN single point with band energies, 3 runs (11 atoms, 600 k-points, spin-polarised): from 15 s (bands at 31 k-points) to 57 s (bands at 84 k-points) on 16 vCPUs (Intel Xeon), summing to 1.7 min.", "Together these used 91 vCPU-minutes."]}}